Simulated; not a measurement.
{"formula": "Sr2Ga2Ge", "space_group": "C2/m", "property": "relaxed structure and formation energy", "method": {"name": "r²SCAN", "program": "dft", "known_error": "On alloys and other crystals with few anions or none in our tests, it missed measured formation enthalpies by 0.05 eV per atom and volumes by 1.5% on average. Its competing phases and elements may have used any of our builds. Put on one zero, their energies agreed within 0.13 meV per atom in nine of ten, but about one magnetic run in fifty ended in another state."}, "notes": ["A learned potential took the relaxation's first steps, and DFT finished it. No distortion of lower symmetry was looked for, except any that an order of spins or orbitals brings, so the crystal may be unstable against one.", "The hull is built from a list of measured and predicted phases of these elements, in the same method. Most of those were relaxed by a learned potential and then loosely by DFT, which in a few left the potential's cell as it was.", "The states at the Fermi level are averaged over about 0.1 eV.", "A label such as Sr1 counts that element's sites, in the structure's order.", "The formation energy is relative to fcc Sr (ferromagnetic in r²SCAN, unlike the real metal; the moments lower that metal by about 8 meV per Sr atom), α-Ga and diamond Ge.", "Our list of phases has no other structure of this formula, so none was compared."], "structure": {"cell": {"a": 12.101, "b": 4.245, "c": 11.467, "beta": 113.13}, "sites": [["Sr", "4i", 0.1028, 0, 0.3972], ["Sr", "4i", 0.2879, 0, 0.8557], ["Ga", "4i", 0.0271, 0, 0.9099], ["Ga", "4i", 0.3825, 0, 0.384], ["Ge", "4i", 0.4317, 0, 0.1836]], "relaxed_in": "r²SCAN", "before_relaxation": {"source": "a calculated one from the Alexandria database", "space_group": "C2/m", "cell": {"a": 12.171, "b": 4.259, "c": 11.63, "beta": 112.89}, "sites": [["Sr", "4i", 0.1004, 0, 0.3972], ["Sr", "4i", 0.2906, 0, 0.8588], ["Ga", "4i", 0.0215, 0, 0.9053], ["Ga", "4i", 0.376, 0, 0.3804], ["Ge", "4i", 0.427, 0, 0.1818]]}}, "values": {"formation_energy_eV_per_atom": -0.586, "energy_above_hull_meV_per_atom": 83, "cohesive_energy_eV_per_atom": 3.22, "band_gap_eV": 0.0, "states_at_fermi_level_per_eV_per_atom": 0.25, "unenhanced_sommerfeld_coefficient_mJ_per_K2_per_mol_of_atoms": 0.59, "density_g_per_cm3": 4.75, "volume_Å3_per_atom": 27.08, "magnetic_order": "none", "dimensions_of_bonding": 3, "is_polar": false, "nearest_neighbours_Å": {"Ga–Ga": 2.4, "Ga–Ge": 2.51, "Sr–Ga": 3.24, "Sr–Ge": 3.29}, "neighbours": {"Sr1": "6 Ga (3 at 3.24, 2 at 3.36 and 1 at 3.45 Å), 2 Ge at 3.29 Å and 7 Sr at 4.02 to 4.24 Å", "Sr2": "4 Ge (2 at 3.29, 1 at 3.47 and 1 at 3.59 Å), 7 Ga (4 at 3.44, 1 at 3.45 and 2 at 3.47 Å) and 6 Sr (2 at 4.20, 2 at 4.24 and 2 at 4.32 Å)", "Ga1": "1 Ga at 2.40 Å, 2 Ge at 2.51 Å and 6 Sr at 3.24 to 3.47 Å", "Ga2": "1 Ge at 2.59 Å, 1 Ga at 3.04 Å and 7 Sr at 3.24 to 3.45 Å", "Ge": "3 Ga (2 at 2.51 and 1 at 2.59 Å) and 6 Sr (4 at 3.29, 1 at 3.47 and 1 at 3.59 Å)"}, "lowest_mixture_of_other_formulas": [{"formula": "Sr3Ga2Ge2", "space_group": "Immm", "share_of_atoms": 0.7, "formation_energy_eV_per_atom": -0.697, "structure_is_by_analogy": true}, {"formula": "SrGa2", "space_group": "P6/mmm", "share_of_atoms": 0.3, "formation_energy_eV_per_atom": -0.602, "structure_is_from": "the Materials Project"}], "energy_above_that_mixture_meV_per_atom": 83}, "notes_on_the_results": {"notes": ["No moments survive from a start with parallel spins.", "Its electrons could fill whole bands, but these overlap the next by at least 1.42 eV."]}, "run_times": {"relaxation_and_ground_state": ["The learned potential PET-MAD, first guess at the structure, which DFT may not use (10 atoms): 13 s on 4 vCPUs (AMD EPYC).", "r²SCAN single point, 2 runs (10 atoms): 11 s (135 k-points, light settings) and 18 s (36 k-points, spin-polarised) on 4 vCPUs (AMD EPYC).", "r²SCAN single point, 2 runs (10 atoms): 10 s (135 k-points, spin-polarised, light settings) and 12 s (384 k-points) on 16 vCPUs (AMD EPYC).", "r²SCAN relaxation (10 atoms, 162 k-points, 6 steps): 14 s on 16 vCPUs (AMD EPYC).", "r²SCAN single point with band energies (10 atoms, 180 k-points, bands at 236 k-points): 21 s on 16 vCPUs (AMD EPYC).", "Together these used 18 vCPU-minutes."]}}